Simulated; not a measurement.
{"formula": "Li2FeSiO4", "space_group": "Pmn2_1", "property": "lattice thermal conductivity", "of": {"temperature_K": 600}, "method": {"name": "the phonons' Boltzmann equation with three-phonon, four-phonon and isotope scattering but none by spins, and wave-like tunnelling between branches, on forces from r²SCAN+U", "program": "The DFT code, phono3py 4.13 and FourPhonon 1.3, with our own scripts for the force constants", "known_error": "In our test of r²SCAN near 300 K on 44 crystals that are bonded in three dimensions, it lay typically 13% above single crystals' measured values and 50% above polycrystals', and one in ten was off by a factor of 2. None of those was a metal or a magnet, or held hydrogen."}, "notes": ["The conductivity is a mean over directions, for the perfect lattice as it is at 0 K, whether or not that survives to this temperature.", "The force constants were fitted to the forces in 46 randomly displaced supercells, with Born charges found by perturbation theory with PBEsol+U, on the crystal as relaxed in that, with a U of 3.5 eV on Fe.", "The strongest bonds set the cubic forces' share, which says little of a loosely held atom.", "The carriers' medians are weighted by the heat that each mode carries, and that of the free path needn't be the product of the other two. These medians follow whichever modes still carry the heat, so more scattering can raise them.", "Branches are counted from the lowest at each wavevector.", "The phonons' mesh has 441 wavevectors, and a listed mode's share of the heat is that of all its equivalent wavevectors together. The modes nearest Γ also stand for the longer waves that the mesh misses, so their shares, and those of the lowest frequencies, depend on the mesh.", "Tunnelling between branches is in the conductivity, and is left out of the shares of the heat and of the medians.", "An element's sites are numbered in the order in which the structure lists them.", "The heat capacity and the diffusivity too are the vibrations' alone.", "Wavevectors q are in the reciprocal axes of the conventional cell.", "The remaining notes are on the crystal's structure and ground state.", "In our tests on oxides, the gap in r²SCAN with a U missed measured ones by 0.5 eV on average, and was about as often too wide as too narrow.", "r²SCAN+U can choose the wrong magnetic order, or give one to a crystal that really has none."], "caution": "The crystal's structure or ground state is in some doubt; see the notes after the results.", "structure": {"cell": {"a": 6.282, "b": 5.305, "c": 4.926}, "sites": [["Li", "4b", 0.25, 0.1689, 0], ["Fe", "2a", 0, 0.3211, 0.493], ["Si", "2a", 0, 0.6695, 0.0091], ["O", "2a", 0, 0.3737, 0.9115], ["O", "2a", 0, 0.6795, 0.3406], ["O", "4b", 0.2136, 0.8144, 0.898]], "relaxed_in": "r²SCAN+U (U = 2.5 eV on Fe)", "starting_structure": "a measured one from the Crystallography Open Database"}, "values": {"conductivity_W_per_m_K": 4.6, "conductivity_by_axis_W_per_m_K": {"a": 6.3, "b": 3.4, "c": 4.1}, "isotopically_pure_conductivity_W_per_m_K": 4.6, "conductivity_in_100_nm_grains_W_per_m_K": 3.5, "conductivity_by_axis_within_one_100_nm_grain_W_per_m_K": {"a": 5.0, "b": 2.5, "c": 3.0}, "frequency_below_which_heat_is_carried_in_100_nm_grains_cm-1": {"50%": 85, "90%": 242}, "percent_of_heat_by_the_lowest_three_branches_in_100_nm_grains": 67, "lattice_thermal_diffusivity_mm2_per_s": 1.3, "isochoric_heat_capacity_MJ_per_m3_K": 3.6, "heat_carriers": {"median_free_path_nm": 23, "median_speed_km_per_s": 3.3, "median_lifetime_ps": 5.6, "percent_of_heat_capacity_that_carries_half_the_heat": 0.53}, "frequency_below_which_heat_is_carried_cm-1": {"50%": 71, "90%": 207}, "percent_of_heat_by_frequency_cm-1": {"0 to 50": 27, "50 to 100": 43, "100 to 150": 12, "150 to 200": 7, "200 to 250": 3, "250 to 300": 2, "300 to 350": 1, "over 350": 4}, "percent_of_heat_by_branch": {"1": 29, "2": 26, "3": 20, "4": 2, "5": 5, "6": 5, "7 to 48": 13}, "modes_that_carry_the_most_heat": [{"branch": 3, "at": "q = (1/7, 0, 0)", "equivalent_wavevectors": 2, "frequency_cm-1": 64, "speed_km_per_s": 8.2, "lifetime_ps": 11, "percent_of_heat": 3.4}, {"branch": 1, "at": "q = (0, 0, 1/9)", "equivalent_wavevectors": 2, "frequency_cm-1": 24, "speed_km_per_s": 3.2, "lifetime_ps": 68, "percent_of_heat": 3.3}, {"branch": 1, "at": "q = (1/7, 0, 1/9)", "equivalent_wavevectors": 4, "frequency_cm-1": 39, "speed_km_per_s": 3.7, "lifetime_ps": 23, "percent_of_heat": 2.7}, {"branch": 3, "at": "q = (1/7, 0, 1/9)", "equivalent_wavevectors": 4, "frequency_cm-1": 80, "speed_km_per_s": 7.5, "lifetime_ps": 5.6, "percent_of_heat": 2.7}, {"branch": 2, "at": "q = (1/7, 1/7, 1/9)", "equivalent_wavevectors": 8, "frequency_cm-1": 53, "speed_km_per_s": 3.6, "lifetime_ps": 12, "percent_of_heat": 2.6}, {"branch": 3, "at": "q = (1/7, 1/7, 1/9)", "equivalent_wavevectors": 8, "frequency_cm-1": 94, "speed_km_per_s": 6.3, "lifetime_ps": 3.8, "percent_of_heat": 2.5}, {"branch": 2, "at": "q = (0, 1/7, 0)", "equivalent_wavevectors": 2, "frequency_cm-1": 33, "speed_km_per_s": 3.6, "lifetime_ps": 30, "percent_of_heat": 2.4}, {"branch": 1, "at": "q = (1/7, 0, 0)", "equivalent_wavevectors": 2, "frequency_cm-1": 30, "speed_km_per_s": 4.0, "lifetime_ps": 30, "percent_of_heat": 2.3}], "heat_capacity_weighted_anharmonic_linewidth_percent_of_frequency": 3.5, "cubic_forces_at_classical_thermal_displacements_percent_of_harmonic": 22, "four_phonon_percent_of_heat_carrying_phonons_scattering": 11, "tunnelling_percent_of_conductivity": 12}, "ground_state": {"method": "r²SCAN+U", "program": "dft", "energy_above_hull_meV_per_atom": 0, "magnetic_order": "antiferromagnetic"}, "notes_on_the_results": {"notes": ["The forces are those of the antiferromagnetic state that was calculated, at 0 K. Its spins or orbitals then have less symmetry than the crystal, so the fit averages the force constants over their domains, and misses the harmonic forces by 0.7%. Heat that the spins carry is left out, and so is their scattering of phonons. That scattering would lower the lattice's part, above all where the spins are disordered. In our test at 300 K, MnF₂, MnO and MnTe, and NiO and Fe₂O₃ with a U, came out at 0.7 to 1.4 times their measured conductivities, but Cr₂O₃ at 3.4 times.", "The conductivity would be 11% higher without four-phonon scattering, and unchanged in the relaxation-time approximation.", "Our own correction for the longest sound waves, which phono3py's mesh samples poorly, gives 15% of the conductivity.", "The grains' walls are taken to scatter every phonon. The conductivity in grains includes 0.58 W/(m K) of tunnelling, which was calculated again with the walls' scattering added to the modes' widths. The values by axis within one grain include tunnelling.", "Tunnelling isn't calculated again for the mean values without four-phonon scattering and with one isotope of each element, but is held at 0.57 W/(m K).", "By the fitted force constants, the lowest optical mode at Γ is 115 cm⁻¹, moving the atoms mostly along a, with 66% of its kinetic energy on Fe and 24% on O (24% on O3); and the lowest mode of the waves that double the cell, at q = (0, 1/2, 0), is 77 cm⁻¹, moving the atoms mostly along c, with 53% of its kinetic energy on Fe, 29% on O (11% on O3 and 11% on O1) and 14% on Si. A mode can be low because its atoms are heavy, so these shares needn't show which atom is held most loosely.", "A separate calculation of its harmonic spectrum, by frozen waves, found no imaginary mode at its own wavevectors.", "The remaining notes are on the crystal's structure and ground state.", "The lowest calculated mixture of competing phases rests on the fitted energy of Fe, with which that metal's compounds are usually off by 0.1 eV for each of its atoms, and seldom by over 0.3. Alloys and other metal-rich compounds of Fe are left out in r²SCAN+U, and one of them might lower the mixture."]}, "run_times": {"this_property": ["Drawing of randomly displaced supercells: 3 s on 4 vCPUs (AMD EPYC).", "r²SCAN+U single point, 50 runs (spin-polarised): from 29 s (96 atoms, 4 k-points) to 3.8 min (160 atoms, 2×2×2 k-mesh) on 16 vCPUs (AMD EPYC), summing to 50 min.", "PBEsol+U single point, 3 runs (32 atoms, spin-polarised): from 18 s (32 k-points) to 80 s (120 k-points) on 4 vCPUs (AMD EPYC 9R45), summing to 1.9 min.", "PBEsol+U search for the lowest filling of the orbitals (32 atoms, 8 k-points, spin-polarised, light settings): 33 s on 4 vCPUs (Intel Xeon 6975P-C).", "PBEsol+U relaxation (32 atoms, 32 k-points, spin-polarised, 6 steps): 49 s on 4 vCPUs (Intel Xeon 6975P-C).", "PBEsol+U single point with band energies, 2 runs (32 atoms, 120 k-points, spin-polarised): 52 s (bands at 5 k-points) and 1.7 min (bands at 91 k-points) on 4 vCPUs.", "PBEsol+U DFPT permittivity and Born charges with their ground state (32 atoms, 48 k-points, 64-point k-mesh for the field's response in a reduced basis, spin-polarised): 4.8 min on 16 vCPUs (AMD EPYC).", "phono3py and FourPhonon, phonon Boltzmann transport with three-phonon scattering and randomly sampled four-phonon processes, after a fit of force constants to given forces (16 atoms, 441 three-phonon q-points): 2.6 min on 16 vCPUs (Intel Xeon).", "Together these used 16 vCPU-hours."]}}